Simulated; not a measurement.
{"formula": "Sc3MgAl", "space_group": "Cmcm", "property": "magnetic moments under pressure", "method": {"name": "r²SCAN, from cells of slightly less and more volume with the shape and atoms relaxed, at 0 K", "program": "dft", "known_error": "In our tests of r²SCAN on three strongly magnetic metals, the net moment's fall with pressure was within 12% of the measured one in two of them, but three times too small in YFe₂, and in 29 crystals whose d ln m/d ln V was 1 or more, another meta-GGA found no magnetic order in half, and typically differed by a factor of two in the rest."}, "notes": ["The remaining notes are on the crystal's structure and ground state.", "r²SCAN can give a metal moments that are too large, or that the real one lacks, and can choose the wrong order."], "structure": {"cell": {"a": 4.846, "b": 18.582, "c": 4.846}, "sites": [["Sc", "4c", 0, 0.0567, 0.25], ["Sc", "4c", 0, 0.2499, 0.25], ["Sc", "4c", 0, 0.4429, 0.25], ["Mg", "4c", 0, 0.6538, 0.25], ["Al", "4c", 0, 0.8447, 0.25]], "relaxed_in": "r²SCAN", "starting_structure": "a calculated one from the Alexandria database"}, "values": {"log_moment_slope_with_log_volume": 0.2, "hydrostatic_bulk_modulus_GPa": 64.3}, "ground_state": {"method": "r²SCAN", "program": "dft", "energy_above_hull_meV_per_atom": 16, "magnetic_order": "ferrimagnetic"}, "notes_on_the_results": {"notes": ["With 2% less and more volume (steps of 0.02 in ln V), and the shape and atoms relaxed, in the same magnetic order, the pressure changes by +1.33 and −1.24 GPa, which is a bulk modulus of 64.3 GPa. Each 1% of volume changes a by 0.29%, b by 0.42% and c by 0.29%.", "The integral of the spin density's size, which is 0.35 μB per atom, changes by −0.42% when squeezed and by +0.37% when stretched, so d ln m/d ln V is 0.20. The net moment changes by +0.022 and −0.022 μB per formula unit."]}, "run_times": {"this_property": ["r²SCAN relaxation in a fixed cell, 8 runs (10 atoms, 400 k-points, spin-polarised): from 18 s (1 step) to 37 s (3 steps) on 16 vCPUs (AMD EPYC), summing to 3.5 min."]}}